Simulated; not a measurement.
{"formula": "Cs2PdI2Br4", "space_group": "I4/mmm", "property": "Bader charges", "method": {"name": "r²SCAN+rVV10, with Bader's analysis of the density", "program": "our DFT code", "known_error": "In our tests on over 100 crystals, our DFT code's and VASP's mean charges of an element differed by 0.01 e in the median, and by about 0.3 e at most, in perchlorates, where our DFT code's match a calculation with all the electrons."}, "notes": ["A Bader charge is not an oxidation state: in a salt it's usually smaller, and in an alloy it also counts how the atoms share the space.", "Our own script averages the atoms' charges, and gives any maximum of the density on a bond between two like atoms of a non-metal or metalloid to those atoms.", "The values leave out spin–orbit coupling.", "The remaining notes are on the crystal's structure and ground state.", "With spin–orbit coupling a gap in r²SCAN+rVV10 is usually too narrow, so it needn't be nearer the real one than the gap without."], "caution": "The crystal's structure or ground state is in some doubt; see the notes after the results.", "values": {"mean_charges_e": {"Cs": 0.85, "Pd": 0.48, "I": -0.12, "Br": -0.49}, "mean_basin_volumes_Å3": {"Cs": 38.0, "Pd": 16.5, "I": 41.2, "Br": 34.9}}, "structure": {"cell": {"a": 8.414, "c": 8.887}, "sites": [["Cs", "4d", 0, 0.5, 0.25], ["Pd", "2a", 0, 0, 0], ["I", "4e", 0, 0, 0.3382], ["Br", "8h", 0.2066, 0.2066, 0]], "relaxed_in": "r²SCAN+rVV10", "starting_structure": "a calculated one from the Materials Project"}, "ground_state": {"method": "r²SCAN+rVV10", "program": "our DFT code", "energy_above_hull_meV_per_atom": 0, "magnetic_order": "none"}, "notes_on_the_results": {"notes": ["The remaining notes are on the crystal's structure and ground state.", "The crystal's relaxation began in space group C2/m with 9 atoms in the primitive cell, and ended within 0.03 Å of the higher symmetry of space group I4/mmm.", "In our tests on compounds of Rh, Ir, Pd, Pt or Au with oxygen or a halogen, so narrow a gap in r²SCAN+rVV10 was typically 45 to 65% narrower than HSE06's, which may itself be too wide."]}, "run_times": {"this_property": ["Our DFT code, r²SCAN+rVV10 single point with Bader charges (9 atoms, 5×5×5 k-mesh): 34 s on 4 vCPUs (AMD EPYC)."]}}